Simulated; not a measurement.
{"formula": "Y3PdCu2", "space_group": "P4/mmm", "property": "electric field gradients and quadrupole couplings", "method": {"name": "r²SCAN", "program": "our DFT code", "known_error": "In our tests on 74 crystals, 83 quadrupole couplings of various elements lay typically 10% from the measured ones, and within 25% four times in five, though small ones can be far off."}, "notes": ["The gradients are for atoms at rest. Vzz is the tensor's principal value of largest size. A coupling is the size of eQVzz/h, for the isotope's tabulated quadrupole moment Q (Stone, IAEA, INDC(NDS)-0833, 2021). A site's number counts its element's sites in the structure's order.", "The gradient at Pd is what is left of large parts that cancel. In our repeats of gradients over 0.3 × 10²¹ V/m² that passed our other checks, our DFT code's and VASP's sizes differed by over a quarter at 3 of 36 sites of Pd and 12 of 55 of Pt."], "caution": "Some of these results are doubtful; see the notes after them.", "values": {"sites": {"Y1": {"Vzz_1e21_V_per_m2": null}, "Y2": {"Vzz_1e21_V_per_m2": null}, "Pd": {"Vzz_1e21_V_per_m2": -1.79, "asymmetry": 0.0, "isotope": "105Pd", "quadrupole_coupling_size_MHz": 28.6, "highest_NQR_line_MHz": 8.58}, "Cu": {"Vzz_1e21_V_per_m2": 0.6, "asymmetry": 0.0, "Vzz_axis": "along c", "isotope": "63Cu", "quadrupole_coupling_size_MHz": 3.19, "highest_NQR_line_MHz": 1.6}}}, "structure": {"cell": {"a": 3.481, "c": 10.393}, "sites": [["Y", "1a", 0, 0, 0], ["Y", "2g", 0, 0, 0.3317], ["Pd", "1d", 0.5, 0.5, 0.5], ["Cu", "2h", 0.5, 0.5, 0.1665]], "relaxed_in": "r²SCAN", "starting_structure": "a calculated one from the Alexandria database"}, "ground_state": {"method": "r²SCAN", "program": "our DFT code", "energy_above_hull_meV_per_atom": 34, "magnetic_order": "none"}, "notes_on_the_results": {"notes": ["In 10²¹ V/m², Vzz comes out as −0.01 (asymmetry 0.00) at Y1 and +0.31 (asymmetry 0.00) at Y2. That isn't given as a value, since it changes much with the k-points.", "At Cu, a coarser mesh of k-points changes the gradient by 17%.", "By Löwdin's projections, Cu's d orbitals hold 9.70 electrons, and dxy + dx²−y² − (dxz + dyz)/2 − dz² is 0.00, with z along the axis of Vzz. These counts move charge from anions to cations, so they compare only between sites with like neighbours, and to about 0.03 electron. A positive imbalance makes Vzz more positive, but uneven p orbitals, which aren't counted, often outweigh it.", "At Pd, a coarser mesh of k-points may change the gradient by up to a quarter, or by 0.04 × 10²¹ V/m² where it is small."]}, "run_times": {"this_property": ["Our DFT code, r²SCAN single point with electric field gradients (6 atoms, 3,240 k-points): 13 s on 16 vCPUs (AMD EPYC).", "Our DFT code, r²SCAN single point with electric field gradients (6 atoms, 1,452 k-points): 18 s on 4 vCPUs (AMD EPYC).", "Our DFT code, r²SCAN single point (6 atoms, 726 k-points): 13 s on 4 vCPUs (AMD EPYC).", "Together these used 5.5 vCPU-minutes."]}}